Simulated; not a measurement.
{"formula": "Ti3Fe2Ag", "space_group": "P4/mmm", "property": "plasma frequency and Fermi velocity", "method": {"name": "r²SCAN", "program": "The DFT code and BoltzTraP2 26.3.1", "known_error": "In our tests on 28 metals, its plasma frequencies missed the measured ones by 13% in the median and were mostly too high, most of all in the magnets Fe and FeSn, at 1.7 and 2.6 times the measured."}, "notes": ["BoltzTraP2 interpolated the bands from 816 irreducible k-points. The sums over the Fermi surface are at 300 K, without spin–orbit coupling. The plasma frequency is Drude's, unscreened. All electrons are taken to have one mean free path λ, which isn't calculated. Correlations that make electrons heavier are left out.", "These are the figures of the magnetic order that is given, and can change much with that order.", "The remaining notes are on the crystal's structure and ground state.", "r²SCAN puts the magnetic metals Cr, Fe and Co too low in energy beside many of their compounds, so one that has been made can seem unstable, most of all where that element is among its competing phases.", "r²SCAN can give a metal moments that are too large, or that the real one lacks, and can choose the wrong order."], "values": {"plasma_frequency_eV": 3.6, "rms_fermi_velocity_1e5_m_per_s": 3.54, "resistivity_times_mean_free_path_1e-16_ohm_m2": 14.9, "lowest_plasma_frequency_eV": 1.28, "highest_plasma_frequency_eV": 4.31, "resistivity_times_mean_free_path_along_best_axis_1e-16_ohm_m2": 10.6, "resistivity_times_mean_free_path_along_worst_axis_1e-16_ohm_m2": 73.7}, "structure": {"cell": {"a": 2.998, "c": 9.814}, "sites": [["Ti", "1a", 0, 0, 0], ["Ti", "2g", 0, 0, 0.2981], ["Fe", "2h", 0.5, 0.5, 0.1562], ["Ag", "1d", 0.5, 0.5, 0.5]], "relaxed_in": "r²SCAN", "starting_structure": "a guess, made by putting other elements into a known structure and scaling its cell"}, "ground_state": {"method": "r²SCAN", "program": "dft", "energy_above_hull_meV_per_atom": 51, "magnetic_order": "antiferromagnetic"}, "notes_on_the_results": {"notes": ["The plasma frequency is 4.31 eV in the ab plane and 1.28 along c, with a root mean square of 3.60. On their own k-mesh, these sums have 0.58 states per eV and atom at the Fermi level.", "The resistivity times λ is 10.6 × 10⁻¹⁶ Ω m² in the ab plane and 73.7 along c, with a harmonic mean of 14.9."]}, "run_times": {"this_property": ["r²SCAN single point with band energies, 8 runs (12 atoms, 576 k-points, spin-polarised): from 28 s (bands at 312 k-points) to 48 s (bands at 320 k-points) on 16 vCPUs (AMD EPYC), summing to 5.0 min.", "BoltzTraP2, band interpolation and Boltzmann transport, 4 runs (12 atoms, 22 bands): from 7 s (63 irreducible k-points) to 15 s (816 irreducible k-points) on 4 vCPUs (AMD EPYC), summing to 39 s.", "Together these used 83 vCPU-minutes."]}}